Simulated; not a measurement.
{"formula": "PbBAsO5", "space_group": "P3_1", "property": "refractive index and optical absorption", "method": {"name": "r²SCAN with spin–orbit coupling, by independent particles, with the shift that would give HSE06's gap without the coupling, and without excitons, local fields or phonons", "program": "dft", "known_error": "In our tests it missed 15 measured gaps of compounds of Tl, Pb or Bi by 0.4 eV on average, mostly too low, and eight refractive indices were 4% too high."}, "notes": ["Each transition is smeared by 0.1 eV, which limits how well an onset is placed.", "The remaining notes are on the crystal's structure and ground state.", "The gap in r²SCAN is typically 20 to 30% too narrow, by our tests.", "With spin–orbit coupling a gap in r²SCAN is usually too narrow, so it needn't be nearer the real one than the gap without."], "values": {"refractive_index_at_long_wavelengths": 1.92, "electronic_permittivity": 3.69, "refractive_index_at_589_nm": 1.96, "refractive_index_at_589_nm_by_polarisation": {"across c": 1.95, "along c": 1.99}, "birefringence_at_long_wavelengths": 0.038, "birefringence_at_589_nm": 0.04, "abbe_number": 33, "onset_of_direct_absorption_at_1_per_μm_eV": 5.15, "onset_above_band_gap_eV": 0.2, "onset_of_direct_absorption_at_10_per_μm_eV": 5.24, "direct_absorption_at_589_nm_per_μm": 0, "efficiency_of_an_ideal_solar_cell_0.5_μm_thick_by_direct_absorption_percent": 0.0}, "structure": {"cell": {"a": 7.157, "c": 6.932}, "sites": [["Pb", "3a", 0.0029, 0.3994, 0], ["B", "3a", 0.1064, 0.0932, 0.3545], ["As", "3a", 0.0042, 0.4066, 0.4994], ["O", "3a", 0.0533, 0.0079, 0.548], ["O", "3a", 0.1321, 0.3174, 0.3435], ["O", "3a", 0.1634, 0.5879, 0.6609], ["O", "3a", 0.337, 0.1538, 0.3082], ["O", "3a", 0.5326, 0.3954, 0.6831]], "relaxed_in": "r²SCAN", "starting_structure": "a calculated one from the Materials Project"}, "ground_state": {"method": "r²SCAN", "program": "dft", "energy_above_hull_meV_per_atom": 3, "magnetic_order": "none"}, "notes_on_the_results": {"notes": ["Every transition is moved up by 0.93 eV, which without the coupling would make the least direct gap 5.48 eV, as in HSE06. The coupling narrows r²SCAN's least direct gap by 0.33 eV, to 4.22 eV, which the shift makes 5.15 eV. It narrows r²SCAN's band gap by 0.32 eV, and the same change turns the 5.27 eV in HSE06 into 4.95 eV.", "Up to 12 eV, the mean ε₂, smoothed, has peaks of 3.5 at 5.9 eV, 3.8 at 7.1 eV, 3.7 at 8.7 eV and 3.3 at 9.6 eV.", "Without the coupling, by the same functional and shift, absorption would reach 1 per μm at 5.48 eV, which is 0.21 eV above its band gap of 5.27 eV; the index at 589 nm would be 1.93; the Abbe number would be 37.3; a film's efficiency would be 0.0%."]}, "run_times": {"this_property": ["r²SCAN single point (24 atoms, 4×4×4 k-mesh): 15 s on 4 vCPUs (AMD EPYC).", "HSE06 single point with band energies (24 atoms, 18 k-points, bands at 4 k-points): 43 s on 16 vCPUs (AMD EPYC).", "r²SCAN+SOC single point with band energies (24 atoms, 4×4×4 k-mesh, with a search for the band edges over many further k-points): 31 s on 16 vCPUs (AMD EPYC).", "r²SCAN+SOC single point with independent-particle optics (24 atoms, 4×4×4 k-mesh, 12×12×12 k-mesh for the optics, 136 empty bands): 39 min on 32 vCPUs (AMD EPYC).", "r²SCAN single point with independent-particle optics (24 atoms, 4×4×4 k-mesh, 12×12×12 k-mesh for the optics, 68 empty bands): 5.6 min on 16 vCPUs (AMD EPYC).", "r²SCAN single point with independent-particle optics (24 atoms, 4×4×4 k-mesh, 68 empty bands): 12 min on 4 vCPUs (AMD EPYC).", "Together these used 24 vCPU-hours."]}}